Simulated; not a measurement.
{"property": "capture of carriers at a defect's level", "host": "Hf₀.₅Zr₀.₅O₂ in hafnia's polar orthorhombic form, with Hf and Zr in alternate (001) planes", "formula": "HfZrO4", "space_group": "Pc", "defect": "Al on a site of Zr next to N on a site of O", "symbol": "Al_Zr–N_O", "level": "(0/-1)", "lies_on": "site 1 of O's 4 kinds (1 Hf and 2 Zr at a mean 2.11 Å in the crystal)", "method": "Every value is calculated by DFT, and not measured, in our plane-wave PAW DFT code. Each is under its method's name: the screened hybrid HSE06; DD-r²SCAN, which is r²SCAN with a share of 1/ε∞ = 0.205 of unscreened exact exchange; the middle-range hybrid HISS; or plain r²SCAN, whose gap is too narrow. The cell has 144 sites, on r²SCAN's lattice, with one mean-value k-point and smooth cutoffs centred on 510 eV (HSE06 and HISS) and 540 eV (DD-r²SCAN and r²SCAN). Each charge's start came from a search of many sites, shapes and spins in r²SCAN and HSE06, on an earlier build. HSE06 relaxed those starts. To find two states that a downhill path joins, one charge's structure is then given the other charge and relaxed. Each method relaxed both states at those spins, and followed each along the line through the minima, with closed shells kept unpolarised. Lower electronic states were searched for at both minima's structures, and not at the other points. The points take a looser SCF tolerance than the default, which moved a test's energy by under 0.2 meV. Where the carrier leaves its orbital on the defect, the difference of the two curves is extended as a straight line. Levels have Kumagai and Oba's correction (Phys. Rev. B 89, 195205), and count from that method's own band edges. The ions beyond the cell are added, as a second vibration that a point charge displaces, to the relaxation energies, Huang–Rhys factors, light, barriers and cross-sections. Cross-sections follow Alkauskas, Yan and Van de Walle (Phys. Rev. B 90, 075202), on each method's anharmonic curves. All take HSE06's electron–phonon coupling with the bands within 26 meV of the edge, uncorrected for the cell's charge, and a point charge's Sommerfeld factor at HSE06's harmonic mean mass. That analysis is by our own code. There is no spin–orbit coupling, dispersion term, vibrational entropy or narrowing of the gap by vibrations.", "lab_check": {"result": "This kind missed most of the marks that were set before it was compared with measurements. Only its levels passed. The figures are HSE06's, mostly for Si, Ge and GaN, and no gate oxide or silicon nitride was checked.", "levels": "Passed in HSE06 and DD-r²SCAN, and missed in the other two. 55 of 57 were found, and missed by 0.13 eV on average (10% of the gap), and by up to 0.67. DD-r²SCAN's missed by 0.13, HISS's by 0.18 and r²SCAN's by 0.28. Differences within a host missed by 0.14 eV, which is 90% of their mean size, though those over 0.2 eV had the right sign in 93% of pairs. The only three in oxides (Ga₂O₃ and ZnO) were all about 0.4 eV too shallow (34 to 71% of their depth). HSE06's gaps of GaN and AlN are 8% too narrow, and the other hybrids' 5 to 16% too wide. Oxides' gaps may be further off.", "relaxation_energies": "Missed. 20 were too large by 0.17 eV on average (53% of the measured mean), as an offset and not a factor, and the other hybrids' were larger still. In GaN about 0.07 eV of that comes from how the measured ones are defined. Changes within a host were good to 28%, and those over 0.1 eV had the right sign in 96% of pairs. Ten phonon energies were 37% too low, largely as they leave out the ions beyond the cell.", "light": "Missed. All 16 energies were too low, by 0.45 eV on average (17%; DD-r²SCAN's missed by 12% and HISS's by 11%) and by up to 1.3 in ZnO, though changes over 0.2 eV within a host all had the right sign. Ten widths in GaN were within 11% on average, but their order was unreliable.", "cross_sections": "Missed badly. 30 of 44 got a value. The 16 that release under three times their relaxation energy were off by a median factor of 10, and by up to 10⁵. The other 14 were off by a median factor of about 6,000, and by up to 10¹⁰ or more, nearly all too low, as were all 7 at attractive centres.", "barriers": "Missed. The cross-sections' own had a value for only 11, which missed by 0.02 eV on average, or as much as their size. Of the 16 classical barriers on the curves, 8 were under 0.1 eV, and the rest were 0.12 to 2.3 eV. So a high barrier or a small cross-section here doesn't show that the real capture is slow."}, "known_error": "A random sample, of 69 levels of 25 defects, was repeated in HSE06 in a cell about twice as large, at one k-point. In gaps over 2 eV the levels moved by 0.3% of the gap on average, the relaxation energies by 1.5% of their mean and the barriers by 5% of theirs. In narrower gaps those were 1.3%, 7% and 27%, the last mostly in a few cases. Cross-sections typically moved under twofold, but at worst by over 10⁵ (in Ge). By the later, fuller set of those repeats, about one in nine distances between the minima, and one in seven Huang–Rhys factors, moved by 10% or more. Searching 26 crossings in all coordinates changed their barriers by about 20% of their mean, and lowered 5 by over 0.1 eV. In a small cell, VASP's HSE06 repeated 172 sums of the two relaxation energies to 0.3% of their mean in the wider gaps, and to 0.5% in the narrower. In one more it ended in another electronic state, and was 55% higher. A barrier that rests on an extended curve is rough. Searching 61 defects again, with three times the random moves, found a lower state at 7 of their 183 stable charges (4%).", "definitions": "Q is the mass-weighted distance along the straight line from the higher charge's minimum (x = 0) to the lower's (x = 1). A charge's relaxation energy is its energy at the other's structure above its own minimum. Its phonon energy is from the cell's curvature along Q about that minimum, and its Huang–Rhys factor counts the phonons in its relaxation. A barrier on the curves is the least classical energy at which the two states meet, with the carrier at its band's edge. Tunnelling or a crossing off the line can make a real activation energy far lower, and a repulsive centre's field adds to it. Marcus's is (released − λ)²/4λ, for the mean relaxation energy λ, where the two are within twofold. A capture is inverted if it releases more than the final charge's relaxation energy. Light's energies are vertical ones, between the level and that band's edge. They're given where they lie in the gap and both charges keep the carrier on the defect, and don't show that it glows. A width is at half height, for a Gaussian. It takes one vibration along the line for all those in the cell, and so is narrower than they would give wherever soft and stiff ones both take part. A cross-section is for direct capture by many phonons alone, into one final structure, and is the coefficient over √(3kT/m), with the density-of-states mass. It leaves out capture through excited or hydrogen-like states, other vibrations, Auger capture and light, so a real one can be far larger. The carrier is taken to be in its band, though many oxides trap holes by themselves. A host's atom between the sites, with an empty site beside it, has sometimes just swung aside by about 1 Å, with its bonds whole. A small v is a vacancy.", "notes_with_values_in_HSE06_unless_they_name_another_method": ["In this host HSE06 traps a hole with no defect, about 0.35 eV from its band's edge. So a defect binds one only by as much as its level is deeper than that.", "Some of these results are doubtful; see the notes after them."], "band_gap_eV": {"HSE06": 5.62, "DD-r²SCAN": 6.33, "HISS": 6.49, "r²SCAN": 4.47}, "level_above_valence_band_eV": {"HSE06": 2.54, "DD-r²SCAN": 2.66, "HISS": 3.0, "r²SCAN": 1.52}, "distance_between_the_minima_u½Å": {"HSE06": 6.46, "DD-r²SCAN": 6.44, "HISS": 6.53, "r²SCAN": 6.19}, "longest_move_of_an_atom_Å": {"HSE06": 0.83, "DD-r²SCAN": 0.83, "HISS": 0.86, "r²SCAN": 0.79}, "part_of_each_relaxation_energy_from_ions_beyond_the_cell_eV": 0.29, "states": [{"charge": 0, "net_spin_μB": 0, "structure_in_HSE06": "One Al lies 0.44 Å from a 7-fold site of Zr, with 5 O at 1.87 to 2.02 Å and 1 N at 2.09 Å. One N lies 0.40 Å from a 3-fold site of O, with 1 O at 1.51 Å, 1 Al at 2.09 Å, 1 Zr at 2.13 Å and 2 Hf at 2.20 to 2.87 Å. Those two atoms are 2.09 Å apart. Of the host's other atoms, these have drawn apart: Zr–O from 2.16 to 3.17 Å.", "relaxation_energy_eV": {"HSE06": 2.59, "DD-r²SCAN": 2.55, "HISS": 2.84, "r²SCAN": 1.96}, "phonon_energy_meV": {"HSE06": 47, "DD-r²SCAN": 46, "HISS": 51, "r²SCAN": 43}, "Huang_Rhys_factor": {"HSE06": 52.0, "DD-r²SCAN": 52.0, "HISS": 54.0, "r²SCAN": 42.0}}, {"charge": -1, "net_spin_μB": 1, "structure_in_HSE06": "One Al lies 0.48 Å from a 7-fold site of Zr, with 4 O at 1.83 to 2.07 Å and 1 N at 1.97 Å. One N lies on a 3-fold site of O, with 1 Al at 1.97 Å, 1 Zr at 2.16 Å, 1 Hf at 2.22 Å and 2 O at 2.54 to 2.66 Å. Those two atoms are 1.97 Å apart.", "relaxation_is_a_rough_one_from_an_extended_curve_in": "HSE06 and r²SCAN", "relaxation_energy_eV": {"HSE06": 3.64, "DD-r²SCAN": 3.67, "HISS": 3.8, "r²SCAN": 3.5}, "phonon_energy_meV": {"HSE06": 38, "DD-r²SCAN": 38, "HISS": 40, "r²SCAN": 37}, "Huang_Rhys_factor": {"HSE06": 93.0, "DD-r²SCAN": 92.0, "HISS": 91.0, "r²SCAN": 91.0}}], "electron_capture": {"reaction": "Al_Zr–N_O(0) + e⁻ → Al_Zr–N_O(-1)", "centre": "neutral", "energy_released_eV": {"HSE06": 3.08, "DD-r²SCAN": 3.67, "HISS": 3.5, "r²SCAN": 2.95}, "barrier_rests_on_an_extended_curve_in": "HSE06, DD-r²SCAN, HISS and r²SCAN", "barrier_on_the_curves_eV": {"HSE06": 0.06, "DD-r²SCAN": 0.01, "r²SCAN": 0.05}, "Marcus's_barrier_eV": {"HSE06": 0.0, "DD-r²SCAN": 0.03, "HISS": 0.0, "r²SCAN": 0.0}, "absorbed_light_that_frees_the_carrier_eV": {"DD-r²SCAN": 6.22, "HISS": 6.34}, "direct_multiphonon_cross_section_at_300_K_cm²": {"HSE06": 6.3e-16, "DD-r²SCAN": 2.5e-15, "HISS": 7.9e-17, "r²SCAN": 7.3e-16}, "its_range_among_the_hybrids_in_decades": 1.5, "in_HSE06": {"coupling_eV_per_u½Å": 0.0062, "coupling_taken_at": "Al_Zr–N_O(-1)", "Sommerfeld_factor_at_300_K": 1.0, "coefficient_at_300_K_cm³_per_s": 5.5e-09, "cross_section_cm²": {"150 K": 5.8e-16, "450 K": 6.9e-16}, "its_activation_energy_near_300_K_eV": 0.01}}, "hole_capture": {"reaction": "Al_Zr–N_O(-1) + h⁺ → Al_Zr–N_O(0)", "centre": "attractive", "energy_released_eV": {"HSE06": 2.54, "DD-r²SCAN": 2.66, "HISS": 3.0, "r²SCAN": 1.52}, "barrier_on_the_curves_eV": {"HSE06": 0.0, "DD-r²SCAN": 0.01, "HISS": 0.01}, "Marcus's_barrier_eV": {"HSE06": 0.03, "DD-r²SCAN": 0.02, "HISS": 0.01, "r²SCAN": 0.14}, "emitted_light_eV": {"DD-r²SCAN": 0.11, "HISS": 0.16}, "no_cross_section": "No usable electron–phonon coupling was obtained."}, "agreement_between_methods": {"the_level_lies": {"in the gap's lower half": "HSE06, DD-r²SCAN, HISS and r²SCAN"}, "the_lower_barrier_on_the_curves_is": {"the hole's": "HSE06 and HISS", "neither, within 0.05 eV or both too high": "DD-r²SCAN", "the electron's": "r²SCAN"}, "the_electron's_capture_is": {"not inverted": "HSE06, DD-r²SCAN, HISS and r²SCAN"}, "the_hole's_capture_is": {"not inverted": "HSE06 and r²SCAN", "inverted": "DD-r²SCAN and HISS"}, "range_of_λ_among_the_hybrids_as_percent_of_its_mean": 6}, "atoms_in_HSE06": {"orbital_that_takes_the_carrier": "By Löwdin's projections at x = 0.43 and one k-point, which can make like atoms differ, it has 48% on N1 (mostly p), 27% on O1 (mostly p) and 7% on Zr1 (mostly d), and 2% on the half of the atoms that is furthest from the defect.", "bonds_and_near_distances_that_change_most_Å_from_0_to_-1": ["O1–N1 1.512 → 2.537", "Zr3–O1 3.173 → 2.156", "O5–Al1 2.018 → 2.813", "Hf2–N1 2.867 → 3.194", "O3–Al1 1.883 → 2.068", "Zr2–O5 2.275 → 2.094"], "columns": "atom | place at x = 0, in Å from the defect's middle | move to x = 1, in Å | moments at x = 0 and 1, in μB | Bader charges likewise", "nearest_atoms": ["Al1 | 0.59 0.66 0.55 | 0.18 -0.41 0.08 | 0.00 0.02 | 2.58 2.56", "N1 | -0.59 -0.66 -0.55 | -0.19 0.25 0.17 | 0.00 0.73 | -1.11 -1.41", "O1 | 0.91 -0.80 -0.57 | 0.75 -0.29 0.21 | 0.00 0.05 | -1.04 -1.47", "O2 | 2.07 1.49 1.37 | 0.08 -0.12 0.02 | 0.00 0.00 | -1.49 -1.49", "O3 | -0.47 1.85 1.55 | 0.09 -0.09 -0.10 | 0.00 0.01 | -1.47 -1.45", "O4 | 0.28 -0.45 2.10 | 0.04 -0.07 0.12 | 0.00 0.00 | -1.47 -1.49", "O5 | -0.11 1.84 -0.93 | -0.25 0.26 -0.23 | 0.00 0.00 | -1.47 -1.37", "Zr1 | -1.77 -2.23 0.26 | -0.03 0.03 0.01 | 0.00 0.03 | 2.70 2.69", "Hf1 | -1.37 0.49 -2.26 | -0.03 0.07 -0.02 | 0.00 0.02 | 2.75 2.75", "O6 | -0.17 -3.27 -1.03 | -0.05 0.12 0.02 | 0.00 0.02 | -1.38 -1.39", "Hf2 | 1.07 -2.17 -2.33 | 0.10 0.05 0.10 | 0.00 0.01 | 2.78 2.78", "Zr2 | -1.77 2.87 0.23 | 0.01 -0.03 -0.03 | 0.00 0.01 | 2.74 2.74", "Zr3 | 3.61 -2.21 0.33 | -0.16 0.09 -0.07 | 0.00 0.01 | 2.71 2.73"]}, "curves_in_HSE06": {"columns": "x | Q in u½Å | the cell's energy in eV above its own minimum, of Al_Zr–N_O(0) | of Al_Zr–N_O(-1). Brackets mark a point that the curve leaves out, as one charge's electrons are changing their state there or before it, and a dash one that wasn't obtained.", "points": ["-0.37 | -2.37 | 2.661 | –", "-0.29 | -1.88 | 1.451 | –", "-0.21 | -1.35 | 0.634 | –", "-0.14 | -0.91 | 0.258 | (3.388)", "0.00 | 0.00 | 0.000 | (3.079)", "0.14 | 0.92 | 0.162 | 2.617", "0.29 | 1.85 | 0.515 | 1.934", "0.43 | 2.77 | 0.928 | 1.299", "0.57 | 3.69 | 1.327 | 0.793", "0.71 | 4.61 | 1.680 | 0.397", "0.86 | 5.54 | 1.990 | 0.115", "1.00 | 6.46 | 2.306 | 0.000", "1.16 | 7.52 | 2.832 | 0.218", "1.26 | 8.17 | 3.368 | 0.644", "1.37 | 8.84 | 4.251 | 1.455", "1.46 | 9.45 | 5.504 | 2.667"]}, "host_crystal": {"primitive_cell_Å": ["0.0000 5.0511 0.0000", "-0.0077 0.0000 5.0781", "5.2654 0.0000 -0.0080"], "supercell_matrix": [[-2, 1, -1], [1, -2, -1], [-1, -2, 1]], "nearest_image_Å": 12.5, "means_over_directions_in_r²SCAN": {"optical_permittivity": 4.88, "static_permittivity": 23.6, "mean_longitudinal_optical_phonon_meV": 83}, "masses_of_one_band_and_valley_in_HSE06": {"electron": {"density_of_states": 1.8, "harmonic_mean": 1.8}, "hole": {"density_of_states": 2.5, "harmonic_mean": 1.7}}}, "notes_on_the_results": {"notes_with_values_in_HSE06_unless_they_name_another_method": ["Al_Zr–N_O(0) is never the lowest charge (a negative U), by at least 0.06 eV: +1 and -1 are equal at 2.44 eV from the valence band's edge.", "At the other charge's structure Al_Zr–N_O(0) has a lower electronic state than the one whose values are given: by 0.20 eV in HSE06 (net spin 0 μB), 0.35 eV in DD-r²SCAN (net spin 0 μB), 0.31 eV in HISS (net spin 0 μB) and 0.32 eV in r²SCAN (net spin 2 μB).", "This Al_Zr–N_O(-1) lies 0.17 eV above the lowest that was found at that charge, and so is metastable. The level between the two charges' lowest states is at 2.38 eV from the valence band's edge.", "In HSE06, DD-r²SCAN, HISS and r²SCAN an atom moves by over 0.6 Å, so one straight vibration describes the change only roughly.", "In DD-r²SCAN and HISS the carrier changes its orbital on the defect between the minima. The curves keep to one orbital, so barriers beyond that change are less sure."]}, "run_times": ["HSE06 relaxation and search for lower electronic states in our DFT code, 4 runs (144 atoms): 28 to 60 s each on one H100.", "HSE06 in our DFT code: both charges' relaxations, the points of both curves, and the searches for lower electronic states (144 atoms): 262 s on one H100.", "HSE06 relaxation of the perfect supercell, and band edges in the primitive cell, in our DFT code (144 atoms): 24 s on one H200.", "HSE06 electron–phonon couplings with the band edges in our DFT code (144 atoms): 149 s on one H100.", "DD-r²SCAN in our DFT code: both charges' relaxations, the points of both curves, and the searches for lower electronic states (144 atoms): 366 s on one H100.", "DD-r²SCAN relaxation of the perfect supercell, and band edges in the primitive cell, in our DFT code (144 atoms): 24 s on one H200.", "HISS in our DFT code: both charges' relaxations, the points of both curves, and the searches for lower electronic states (144 atoms): 395 s on one H100.", "HISS relaxation of the perfect supercell, and band edges in the primitive cell, in our DFT code (144 atoms): 34 s on one H200.", "r²SCAN in our DFT code: both charges' relaxations, the points of both curves, and the searches for lower electronic states (144 atoms): 1,069 s on 32 vCPUs (Intel Xeon 6975P-C).", "r²SCAN relaxation of the perfect supercell, and band edges in the primitive cell, in our DFT code (144 atoms): 17 s on 32 vCPUs (AMD EPYC)."]}